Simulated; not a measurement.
{"formula": "Sn3N4", "space_group": "Fd-3m", "property": "infrared spectrum", "method": {"name": "r²SCAN, from the harmonic vibrations at Γ and the Born charges", "program": "dft", "known_error": "In our tests of r²SCAN on 200 measured infrared and Raman lines of 41 crystals, half of the frequencies were within 1.6% and nine in ten within 7%, soft ones worst, but no intensity was compared with a measurement."}, "notes": ["By symmetry, the optical modes are A1g + Eg + 3T2g, seen in Raman spectra alone; 4T1u, seen in infrared spectra alone; and 2A2u + 2Eu + T1g + 2T2u, seen in neither.", "Only a few kinds of bond are examined in naming a mode's motion, so it may also stretch others.", "The lines are at their harmonic, transverse frequencies. Stability away from Γ wasn't calculated. Intensities are areas, averaged over directions and for a mole of the formula as it's written. A relative one has the largest as 100, and is null where symmetry forbids the line. Only the main shares of the kinetic energy are given.", "The values leave out spin–orbit coupling."], "structure": {"origin_choice": 2, "cell": {"a": 9.037}, "sites": [["Sn", "8a", 0.125, 0.125, 0.125], ["Sn", "16d", 0.5, 0.5, 0.5], ["N", "32e", 0.259, 0.259, 0.259]], "relaxed_in": "r²SCAN", "starting_structure": "a calculated one from the Materials Project"}, "values": {"infrared_active_lines": 4, "strongest_line_cm-1": 419, "its_intensity_km_per_mol": 6410, "total_intensity_km_per_mol": 9137, "highest_polar_longitudinal_frequency_cm-1": 704, "lines": [{"frequency_cm-1": 106, "symmetry": "T2u", "relative_intensity": null, "raman_active": false, "kinetic_energy": "Sn 96%"}, {"frequency_cm-1": 157, "symmetry": "T1u", "relative_intensity": 0, "raman_active": false, "kinetic_energy": "Sn 94%"}, {"frequency_cm-1": 174, "symmetry": "T2g", "relative_intensity": null, "raman_active": true, "kinetic_energy": "Sn 95%"}, {"frequency_cm-1": 182, "symmetry": "Eu", "relative_intensity": null, "raman_active": false, "kinetic_energy": "Sn 99%"}, {"frequency_cm-1": 288, "symmetry": "T1u", "relative_intensity": 0, "raman_active": false, "kinetic_energy": "Sn 99%"}, {"frequency_cm-1": 333, "symmetry": "A2u", "relative_intensity": null, "raman_active": false, "kinetic_energy": "Sn 99%"}, {"frequency_cm-1": 405, "symmetry": "T1g", "relative_intensity": null, "raman_active": false, "kinetic_energy": "N 100%"}, {"frequency_cm-1": 416, "symmetry": "Eg", "relative_intensity": null, "raman_active": true, "kinetic_energy": "N 100%"}, {"frequency_cm-1": 419, "symmetry": "T1u", "relative_intensity": 100, "raman_active": false, "kinetic_energy": "N 85%", "motion": "stretches Sn–N"}, {"frequency_cm-1": 470, "symmetry": "T2u", "relative_intensity": null, "raman_active": false, "kinetic_energy": "N 96%", "motion": "stretches Sn–N"}, {"frequency_cm-1": 522, "symmetry": "T2g", "relative_intensity": null, "raman_active": true, "kinetic_energy": "N 96%", "motion": "stretches Sn–N"}, {"frequency_cm-1": 570, "symmetry": "Eu", "relative_intensity": null, "raman_active": false, "kinetic_energy": "N 99%", "motion": "stretches Sn–N"}, {"frequency_cm-1": 599, "symmetry": "T1u", "relative_intensity": 42, "raman_active": false, "kinetic_energy": "N 94%", "motion": "stretches Sn–N"}, {"frequency_cm-1": 621, "symmetry": "T2g", "relative_intensity": null, "raman_active": true, "kinetic_energy": "N 99%", "motion": "stretches Sn–N"}, {"frequency_cm-1": 720, "symmetry": "A2u", "relative_intensity": null, "raman_active": false, "kinetic_energy": "N 99%", "motion": "stretches Sn–N"}, {"frequency_cm-1": 740, "symmetry": "A1g", "relative_intensity": null, "raman_active": true, "kinetic_energy": "N 100%", "motion": "stretches Sn–N"}]}, "ground_state": {"method": "r²SCAN", "program": "dft", "energy_above_hull_meV_per_atom": 89, "magnetic_order": "none"}, "notes_on_the_results": {"notes": ["The Born charges, as means over directions and each element's atoms, are 4.05 for Sn and −3.04 for N. A flat surface's strongest phonon polariton, at which the permittivity is −1, lies at 688 cm⁻¹, and most of its motion is that of lines of higher frequency than the one at 419 cm⁻¹.", "The remaining notes are on the crystal's structure and ground state.", "At its size, the gap in r²SCAN is typically 20 to 40% too narrow, by our tests, and can be under half the real one."]}, "run_times": {"this_property": ["r²SCAN DFPT Γ-point phonons, permittivity and Born charges with their ground state (14 atoms, 5×5×5 k-mesh, 7×7×7 k-mesh for the density and further k-points of its own for the field's response): 85 s on 4 vCPUs (AMD EPYC 9R45)."]}}